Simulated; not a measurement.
{"formula": "AgPbF4", "space_group": "I4/mcm", "property": "Bader charges", "method": {"name": "r²SCAN, with Bader's analysis of the density", "program": "our DFT code", "known_error": "In our tests on over 100 crystals, our DFT code's and VASP's mean charges of an element differed by 0.01 e in the median, and by about 0.3 e at most, in perchlorates, where our DFT code's match a calculation with all the electrons."}, "notes": ["A Bader charge is not an oxidation state: in a salt it's usually smaller, and in an alloy it also counts how the atoms share the space.", "Our own script averages the atoms' charges, and gives any maximum of the density on a bond between two like atoms of a non-metal or metalloid to those atoms.", "The values leave out spin–orbit coupling.", "The remaining notes are on the crystal's structure and ground state.", "r²SCAN can choose the wrong magnetic order, or give one to a crystal that really has none."], "caution": "The crystal's structure or ground state is in some doubt; see the notes after the results.", "values": {"mean_charges_e": {"Ag": 1.24, "Pb": 1.66, "F": -0.73}, "mean_basin_volumes_Å3": {"Ag": 16.7, "Pb": 19.9, "F": 14.4}}, "structure": {"cell": {"a": 5.794, "c": 11.323}, "sites": [["Ag", "4d", 0, 0.5, 0], ["Pb", "4a", 0, 0, 0.25], ["F", "16l", 0.1869, 0.6869, 0.1271]], "relaxed_in": "r²SCAN", "starting_structure": "a calculated one, made by putting other elements into a structure from the Materials Project or the Crystallography Open Database and relaxing it with the learned potential PET-OMat"}, "ground_state": {"method": "r²SCAN", "program": "our DFT code", "energy_above_hull_meV_per_atom": 0, "magnetic_order": "antiferromagnetic"}, "notes_on_the_results": {"notes": ["The remaining notes are on the crystal's structure and ground state.", "Without a U, the gap in r²SCAN of a compound with moments on an open d shell can be several times too narrow."]}, "run_times": {"this_property": ["Our DFT code, r²SCAN single point with Bader charges (24 atoms, 128 k-points, spin-polarised): 43 s on 16 vCPUs (Intel Xeon)."]}}